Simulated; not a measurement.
{"formula": "Zn4SeS3", "space_group": "P-43m", "property": "a dopant's or impurity's charge states, levels and formation energy", "of": {"defect": "interstitial Al"}, "series": ["Guests between the atoms in Zn4SeS3 (P-43m)", "Al between the atoms in different crystals"], "results": {"r²SCAN": {"method": {"name": "r²SCAN supercell at one k-point, searched from several starting structures in PBEsol, with more supplied afterwards, corrected for its size, and set against HSE06's band edges, with the energies of the states that are stable or nearly so from a larger supercell of 96 atoms", "program": "VASP 6.6.1 for the supercells and the alignment of the band edges, and our DFT code for the host's permittivities, gap in HSE06 and competing phases, with our own scripts for the search, the relaxations and the size correction", "known_error": "As it's run here, against 10 measured levels of interstitials (all in Si or Ge), this method was 0.08 eV off on average, or 7% of the gap (18% at worst), where guessing mid-gap is 27% off. Any that it didn't find in the gap (2) count as at its edge. That passed our mark. The tests of the method as it's run here weren't blind: the calculation, and our rules for which values count, were refined after results on those cases had been seen, though nothing was fitted to them. Formation energies were checked only for 8 interstitial 3d metals in Si, and were 0.43 eV (16%) from measured ones on average, and mostly too low.", "formation_energies": "They are VASP's, all lowered by 0.03 eV, which is our DFT code's difference from it on single points at a charge of +3, each with its own elements. That is because VASP's PAW files here are lighter."}, "values": {"host_band_gap_in_HSE06_eV": 3.03, "stable_charges": [3, 1, -1], "transition_levels": [{"charges": "+3/+1", "above_valence_band_eV": 1.76, "below_conduction_band_eV": 1.27}, {"charges": "+1/-1", "above_valence_band_eV": 2.84, "below_conduction_band_eV": 0.19}], "formation_energy_with_fermi_level_at_valence_band_top_eV": {"+3": -2.13, "+2": -0.15, "+1": 1.39, "-1": 7.08, "-2": 10.74}, "formation_energy_with_fermi_level_in_mid_gap_eV": 2.42, "growth_for_these_energies": {"favours_the_defect": "most", "chemical_potentials_from_elements_at_0_K_eV": {"Al": -0.28}, "in_equilibrium_with": ["the phases into which the crystal would decompose, in its place", "elemental Zn", "solid ZnS from the Materials Project", "solid ZnAl₂S₄ from the Materials Project"]}, "capture_of_a_carrier": {"charge_before": 1, "captures": "hole", "zero_phonon_line_eV": 1.54, "relaxation_energy_eV": 0.89, "mean_phonon_energy_meV": null, "huang_rhys_factor": null, "classical_barrier_to_nonradiative_capture_eV": null, "emission_peak_if_radiative_eV": 0.65, "emission_width_at_300_K_eV": null}}, "bader_charges": {"method": "Bader's partition of r²SCAN's density in our DFT code, on VASP's structures and spins, in units of e. They are usually much smaller than formal charges.", "by_the_cell's_charge": {"+3": {"guest": 2.34, "nearest_neighbours": [{"element": "Se", "count": 1, "mean_charge": -1.06, "in_the_perfect_crystal": -0.84}, {"element": "S", "count": 3, "mean_charge": -1.18, "in_the_perfect_crystal": -0.97}]}, "+1": {"guest": 2.24, "nearest_neighbours": [{"element": "Zn", "count": 1, "mean_charge": -0.05, "in_the_perfect_crystal": 0.93}, {"element": "Se", "count": 1, "mean_charge": -1.0, "in_the_perfect_crystal": -0.84}, {"element": "S", "count": 3, "mean_charge": -1.14, "in_the_perfect_crystal": -0.97}]}, "−1": {"guest": 1.73, "nearest_neighbours": [{"element": "Zn", "count": 2, "mean_charge": -0.02, "in_the_perfect_crystal": 0.94}, {"element": "S", "count": 1, "mean_charge": -1.33, "in_the_perfect_crystal": -0.97}]}}}, "second_code": {"method": "Our DFT code repeated the stable states in r²SCAN as single points on VASP's structures and spins, with its own PAW files and its own energies of the elements. It then searched each for a lower electronic state, with the spin free and the atoms held. The structures, the band edges, any change in a larger supercell and any hydrogen-like estimate are taken from the first calculation, so those aren't checked.", "levels_above_valence_band": {"(+3/+1)": {"VASP_eV": 1.76, "dft_eV": 1.77, "difference_as_percent_of_the_gap": 0.3}, "(+1/−1)": {"VASP_eV": 2.84, "dft_eV": 2.85, "difference_as_percent_of_the_gap": 0.1}}, "formation_energy_from_the_elements_in_mid_gap": {"VASP_eV": 2.18, "dft_eV": 2.15, "difference_as_percent": -1.5}, "search_by_charge": {"+3": "It found no state more than 0.05 eV lower.", "+1": "It found no state more than 0.05 eV lower.", "−1": "It found no state more than 0.05 eV lower."}}, "g0w0": {"method": "Our DFT code ran G₀W₀ from r²SCAN, without spin–orbit coupling, on the host's own cell, with a k-mesh of 3×3×3, and on the defect's closed shells, with the supercell's 48 sites and one k-point. A closed shell's quasiparticle gives the level with the atoms held, and our own code corrects that for the cell's size, taking its charge as a point. VASP's energy of the relaxation that follows is added where an electron leaves, and subtracted where one arrives. A level that takes several electrons at once is the mean of its steps. These levels weren't converged in the cell's size or checked against measurements, and a d or f level can depend strongly on the functional from which G₀W₀ starts.", "host's_gap_eV": 3.4, "levels": {"(+3/+1)": {"r²SCAN's_level_as_percent_of_HSE06's_gap": 58, "G₀W₀'s_level_above_its_valence_band_eV": 2.02, "as_percent_of_its_gap": 59, "steps": [{"from_charge": 3, "to_charge": 2, "G₀W₀'s_level_with_the_atoms_held_eV": 2.96, "r²SCAN's_relaxation_energy_eV": 0.64, "change_in_a_larger_supercell_eV": -0.01}, {"from_charge": 1, "to_charge": 2, "G₀W₀'s_level_with_the_atoms_held_eV": 0.93, "r²SCAN's_relaxation_energy_eV": 0.89, "change_in_a_larger_supercell_eV": -0.08}]}, "(+1/−1)": {"r²SCAN's_level_as_percent_of_HSE06's_gap": 94, "G₀W₀'s_level_above_its_valence_band_eV": 3.14, "as_percent_of_its_gap": 92, "steps": [{"from_charge": 1, "to_charge": 0, "G₀W₀'s_level_with_the_atoms_held_eV": 4.01, "r²SCAN's_relaxation_energy_eV": 0.65, "doubt": "Relaxed from its copy nearest the initial structure, the final state lies 0.10 eV higher in this supercell, so the relaxation energy is unsure by at least that difference.", "change_in_a_larger_supercell_eV": 0.12}, {"from_charge": -1, "to_charge": 0, "G₀W₀'s_level_with_the_atoms_held_eV": 2.42, "r²SCAN's_relaxation_energy_eV": 0.47, "change_in_a_larger_supercell_eV": -0.1}]}}}}, "HSE06": {"method": {"name": "HSE06 supercell at one k-point, with the atoms relaxed from where r²SCAN left them after a search in PBEsol, and from the structures that were supplied afterwards, and corrected for its size, with r²SCAN's changes of energy in a larger supercell of 96 atoms", "program": "Our DFT code, after the semilocal runs in VASP 6.6.1, with our own scripts for the search, the relaxations and the size correction", "known_error": "As it's run here, against 9 measured levels of interstitials (all in Si or Ge), this method was 0.13 eV off on average, or 12% of the gap (28% at worst), where guessing mid-gap is 26% off. Any that it didn't find in the gap (2) count as at its edge. That missed our pass mark, since it lacked over a fifth of the levels. It gave no value for 1 more. The tests of the method as it's run here weren't blind: the calculation, and our rules for which values count, were refined after results on those cases had been seen, though nothing was fitted to them."}, "values": {"host_band_gap_eV": 3.03, "stable_charges": [3, 1, -1], "transition_levels": [{"charges": "+3/+1", "above_valence_band_eV": 1.88, "below_conduction_band_eV": 1.16}, {"charges": "+1/-1", "above_valence_band_eV": 2.87, "below_conduction_band_eV": 0.16}]}}, "DD-RSH-CAM": {"method": {"name": "DD-RSH-CAM supercell at one k-point, with the atoms relaxed from where r²SCAN left them after a search in PBEsol, and from the structures that were supplied afterwards, and corrected for its size, with r²SCAN's changes of energy in a larger supercell of 96 atoms", "program": "Our DFT code, after the semilocal runs in VASP 6.6.1, with our own scripts for the search, the relaxations and the size correction", "known_error": "As it's run here, against 9 measured levels of interstitials (all in Si or Ge), this method was 0.23 eV off on average, or 20% of the gap (54% at worst), and mostly too high, where guessing mid-gap is 26% off. Any that it didn't find in the gap (2) count as at its edge. That missed our pass mark, since it lacked over a fifth of the levels. It gave no value for 1 more. The tests of the method as it's run here weren't blind: the calculation, and our rules for which values count, were refined after results on those cases had been seen, though nothing was fitted to them."}, "values": {"host_band_gap_eV": 3.71, "stable_charges": [3, 1, -1], "transition_levels": [{"charges": "+3/+1", "above_valence_band_eV": 2.39, "below_conduction_band_eV": 1.32}, {"charges": "+1/-1", "above_valence_band_eV": 3.31, "below_conduction_band_eV": 0.39}]}}}, "agreement": "The functionals r²SCAN, HSE06 and DD-RSH-CAM agree that this defect can turn positive (a donor level) or negative (an acceptor level), and that it is stable at a charge of +3, +1 and −1. A level counts here however deep it is, and needn't dope the crystal. Of the levels that can be compared, (+3/+1) differs most: r²SCAN, HSE06 and DD-RSH-CAM put it 58%, 62% and 64% of the way up their gaps, and differ by 6% of the gap. These results aren't independent: they share the structures that were supplied, the hybrids otherwise start from r²SCAN's structures and spins, or from each other's, and try no other charge, and r²SCAN takes HSE06's band edges.", "formation_energy_from_the_elements_in_mid_gap": {"about": "The guest comes from its element at 0 K, and any atom that it replaces returns to its own, so no compound limits their chemical potentials. The Fermi level is in the middle of HSE06's gap, and each method has its own lowest charge there. The elements have r²SCAN's structures and magnetic orders in each method, but for weak moments and moves worth under 0.05 eV, and any change that r²SCAN found in a larger supercell is added in each. Unless it's noted otherwise, the r²SCAN and rev-vdW-DF2 values are VASP's, shifted by our DFT code's difference from it on single points in r²SCAN. The HSE06 value comes from the same code and supercells as its levels, with no dispersion forces. The rev-vdW-DF2 value comes from single points in VASP on r²SCAN's structures and spins, at each charge within 0.5 eV of the lowest in r²SCAN. HSE06's and rev-vdW-DF2's formation energies haven't been checked against measurements.", "r²SCAN": {"program": "VASP, shifted towards our DFT code", "charge": 3, "energy_eV": 2.15}, "HSE06": {"program": "our DFT code", "charge": 3, "energy_eV": 2.14, "by_charge_with_fermi_level_at_valence_band_top_eV": {"+3": -2.41, "+1": 1.35, "−1": 7.09}}, "rev-vdW-DF2": {"program": "VASP, shifted towards our DFT code", "charge": 3, "energy_eV": 2.18}, "agreement": {"on_the_sign": "they agree", "spread_eV": 0.04, "spread_as_percent_of_the_mean_size": 2}}, "explaining_quantities": {"about": "These are for the first supercell, and the charges that came out stable, except those whose energy is only an estimate. Each functional relaxes from the last one's structure, and stops once it's predicted to gain under 8 meV more (16 in r²SCAN, after its first step), so distances may be a few hundredths of an Å off its own minimum, or still the last one's. One k-point can split bonds that should be equal, by as much as 6% for a soft centre in a narrow gap, and so a splitting of that size doesn't show a real distortion. A guest's move off its site may be false too. Orbitals are Kohn–Sham ones at the supercell's one k-point, which misses the band edges, and count from that functional's own valence-band top with no correction for the cell's charge, so they aren't transition levels. The nearest atoms needn't all be bonded.", "host_band_edges_on_r²SCAN's_structure_with_the_mean_potentials_aligned": {"r²SCAN": {"valence_band_top_eV": 0.0, "conduction_band_bottom_eV": 2.4}, "HSE06": {"valence_band_top_eV": -0.42, "conduction_band_bottom_eV": 2.62}}, "host_static_permittivity_in_r²SCAN_principal_values": [8.8, 8.8, 8.8], "r²SCAN": {"moments_and_shares": "within VASP's atomic spheres", "by_charge": {"+3": {"nearest_atoms_Å": {"S": [2.27, 2.33, 2.33], "Se": [2.37]}, "largest_move_of_a_host_atom_Å": 2.79, "the_cell's_moment_μB": 0, "highest_filled_orbital": {"eV": -0.59, "percent_on_the_guest": 0}, "lowest_empty_orbital": {"eV": 2.81, "percent_on_the_guest": 1}}, "+1": {"nearest_atoms_Å": {"S": [2.34, 2.39, 2.41], "Zn": [2.44], "Se": [2.59]}, "largest_move_of_a_host_atom_Å": 2.89, "the_cell's_moment_μB": 0, "highest_filled_orbital": {"eV": 1.07, "percent_on_the_guest": 6}, "lowest_empty_orbital": {"eV": 3.29, "percent_on_the_guest": 6}}, "-1": {"nearest_atoms_Å": {"S": [2.2], "Zn": [2.33, 2.32, 3.17]}, "largest_move_of_a_host_atom_Å": 1.88, "the_cell's_moment_μB": 0, "highest_filled_orbital": {"eV": 1.82, "percent_on_the_guest": 14}, "lowest_empty_orbital": {"eV": 3.16, "percent_on_the_guest": 17}}}}, "HSE06": {"moments_and_shares": "Hirshfeld's and Voronoi's, in our DFT code", "by_charge": {"+3": {"nearest_atoms_Å": {"S": [2.25, 2.32, 2.32], "Se": [2.36]}, "largest_move_of_a_host_atom_Å": 2.79, "the_cell's_moment_μB": 0, "highest_filled_orbital": {"eV": -0.62, "percent_on_the_guest": 0}, "lowest_empty_orbital": {"eV": 3.53, "percent_on_the_guest": 2}}, "+1": {"nearest_atoms_Å": {"S": [2.33, 2.38, 2.4], "Zn": [2.45], "Se": [2.56]}, "largest_move_of_a_host_atom_Å": 2.9, "the_cell's_moment_μB": 0, "highest_filled_orbital": {"eV": 1.33, "percent_on_the_guest": 13}, "lowest_empty_orbital": {"eV": 3.99, "percent_on_the_guest": 8}}, "-1": {"nearest_atoms_Å": {"S": [2.21], "Zn": [2.35, 2.35, 3.17]}, "largest_move_of_a_host_atom_Å": 1.9, "the_cell's_moment_μB": 0, "highest_filled_orbital": {"eV": 2.05, "percent_on_the_guest": 25}, "lowest_empty_orbital": {"eV": 3.79, "percent_on_the_guest": 29}}}}, "DD-RSH-CAM": {"moments_and_shares": "Hirshfeld's and Voronoi's, in our DFT code", "by_charge": {"+3": {"nearest_atoms_Å": {"S": [2.23, 2.3, 2.3], "Se": [2.33]}, "largest_move_of_a_host_atom_Å": 2.79, "the_cell's_moment_μB": 0, "highest_filled_orbital": {"eV": -0.62, "percent_on_the_guest": 0}, "lowest_empty_orbital": {"eV": 4.25, "percent_on_the_guest": 2}}, "+1": {"nearest_atoms_Å": {"S": [2.32, 2.37, 2.39], "Zn": [2.45], "Se": [2.55]}, "largest_move_of_a_host_atom_Å": 2.93, "the_cell's_moment_μB": 0, "highest_filled_orbital": {"eV": 1.6, "percent_on_the_guest": 15}, "lowest_empty_orbital": {"eV": 4.71, "percent_on_the_guest": 8}}, "-1": {"nearest_atoms_Å": {"S": [2.19], "Zn": [2.37, 2.37, 3.18]}, "largest_move_of_a_host_atom_Å": 1.89, "the_cell's_moment_μB": 0, "highest_filled_orbital": {"eV": 2.29, "percent_on_the_guest": 26}, "lowest_empty_orbital": {"eV": 4.37, "percent_on_the_guest": 30}}}}}, "structure": {"host": {"relaxed_in": "r²SCAN", "relaxed_by": "our DFT code", "cell": {"a": 5.459}, "sites": [["Zn", "4e", 0.2564, 0.2564, 0.2564], ["Se", "1a", 0, 0, 0], ["S", "3c", 0, 0.5, 0.5]], "starting_structure": "an ordered model of a disordered alloy, made by putting other elements into a structure from the Materials Project or the Crystallography Open Database and relaxing it with the learned potential PET-OMat"}, "defect_in_r²SCAN": {"supercell_vectors_Å": [[-5.459, -5.459, 5.459], [-5.459, 5.459, 5.459], [-5.459, 0.0, -10.918]], "the_16_nearest_atoms_from_the_guest_by_charge_Å": {"+3": [["S", -1.28, 1.32, 1.32], ["S", 1.44, 1.29, -1.3], ["S", 1.42, -1.31, 1.29], ["Se", -1.29, -1.4, -1.41], ["Zn", 2.93, -0.02, -0.01], ["Zn", 0.27, 2.56, 2.56], ["Zn", -2.72, -0.03, 2.68], ["Zn", -2.72, 2.68, -0.06], ["Zn", -2.7, -2.8, 0.03], ["Zn", -2.7, 0.06, -2.82], ["Zn", 0.15, -2.81, -2.82], ["Zn", 2.82, 2.87, 0.08], ["Zn", 0.04, -2.92, 2.78], ["Zn", 2.84, 0.09, 2.88], ["Zn", 0.0, 2.79, -2.94], ["Zn", 2.83, -0.06, -2.95]], "+1": [["S", -1.78, -1.06, -1.09], ["S", 1.08, -1.15, 1.8], ["S", 0.98, 1.91, -1.09], ["Zn", 1.66, -1.19, -1.34], ["Se", -1.49, 1.49, 1.5], ["Zn", -0.35, -2.41, -2.37], ["Zn", 2.07, 0.79, -2.79], ["Zn", 2.49, -2.6, 0.54], ["Zn", -3.15, -2.37, 0.24], ["Zn", 2.43, 0.25, 3.11], ["Zn", 2.41, 3.14, 0.32], ["Zn", -3.14, 0.3, -2.43], ["Zn", -0.27, -2.43, 3.2], ["Zn", -0.38, 3.24, -2.44], ["S", 1.14, -3.85, -1.08], ["S", 1.11, -1.1, -3.89]], "-1": [["S", 0.0, -2.2, 0.0], ["Zn", -1.43, 1.14, -1.44], ["Zn", 1.43, 1.14, 1.44], ["Zn", 1.64, -2.17, -1.63], ["Zn", -1.64, -2.17, 1.63], ["S", -2.75, 2.53, -0.05], ["S", 2.75, 2.53, 0.04], ["S", 0.06, 2.54, 2.77], ["S", -0.06, 2.55, -2.77], ["Se", -2.68, -0.3, 2.65], ["Se", 2.68, -0.29, -2.65], ["Se", 2.79, -0.38, 2.8], ["Se", -2.79, -0.38, -2.8], ["Zn", -1.33, 3.79, 1.33], ["Zn", 1.33, 3.79, -1.33], ["Zn", -1.11, 1.0, 4.02]]}}}, "notes": {"on all the methods": ["Charges from +3 to −3 were calculated, in a supercell of 48 atoms whose images lie 9.5 Å apart. There, at one mean-value k-point, away from Γ, VASP relaxed 204 defect structures with PBEsol, and then, with r²SCAN, the best at each charge that the defect held. A relaxation stops, often at its first step in the second functional, once it is predicted to gain under 4 meV more in the first or 8 meV in the second (16 after its first step), and that gain is counted. One that runs out of steps may have up to 50 meV left. The size correction (after Kumagai and Oba) uses a static permittivity of 8.8. Of the structures in PBEsol, 144 began from random places, at charges of +3, +2, +1, 0, −1 and −2, and one of these came to no usable end. An earlier best structure at each such charge was also relaxed further in PBEsol, towards a tolerance of 0.2 meV. Where PBEsol left other forms near the best there, the lowest few were relaxed in r²SCAN too. Last, twelve in PBEsol began from the best structure of a nearby charge. That stage, with its finds carried to nearby charges, lowered the first supercell's own state by 0.72 eV at +2, 0.89 eV at +1 and 0.07 eV at −1. Since the first supercell's size can decide between close structures, one more of them, at a charge of −1, was relaxed in r²SCAN in a larger one too. No clearly lower state came of that. After all that, three more structures were supplied, since other runs of ours suggested a lower state or a further stable charge. At −1 there was one that we had reached by relaxations, at this charge or others, from a starting structure with the guest in a host atom's place and that atom beside it. At +3 and +1 there were two that we had reached by relaxations, at this charge or others, from a structure that our searches by DFT had found for another guest in this crystal. Each was relaxed in r²SCAN in the first supercell and, if it was sound there, in the larger one, which decides. That lowered r²SCAN's own state by 0.30 eV at +3, 0.13 eV at +1 and 0.13 eV at −1. Each form that we had reached so was also tried in PBEsol at any nearby charge where it seemed promising, and only the best were supplied.", "But for what was supplied, only its likeliest places and some random ones were calculated, so a lower one may have been missed.", "A guest that takes a host atom's site, and leaves that atom between the others, can count as this defect too, but the search often misses such forms. The values aren't compared with those of the two as separate defects, which may cost less.", "At a charge of +3 and +1 it has in effect taken one Zn's site in the first supercell, so the atom without a site is the host's.", "At a charge of −1 it has in effect taken one S's site in the first supercell, so the atom without a site is the host's.", "Only the nearest neighbours are listed, so longer bonds may be left out.", "Every value leaves out spin–orbit coupling, which in r²SCAN narrows the host's gap by 0.05 eV (2%).", "The host was relaxed with its symmetry kept. On a coarser k-mesh that both codes took, VASP's gap with the supercell's PAW files differs from our DFT code's in HSE06 by −0.020 eV (−0.7%), and in DD-RSH-CAM by −0.018 eV (−0.5%).", "DD-RSH-CAM's share of exact exchange comes from the electronic permittivity in r²SCAN, and wasn't made self-consistent. Fitted to the screening in the random-phase approximation on r²SCAN's bands, its inverse range is 1.28 Å⁻¹.", "The search can still miss a lower structure. In 91 settled defects of a random sample, twelve further random starting structures at each charge that they held lowered the least energy at some Fermi level by over 0.1 eV in 11, in r²SCAN's first supercell. The median of those falls was 0.4 eV (17% of the gap), and the largest 1.9 eV. Counting unstable charges too, 27 of 424 states fell by over 0.1 eV. This record's search had one more round than was tested there, and how often that still misses a structure wasn't measured.", "At a charge of −1, the search's last stage replaced its earlier state, for a gain of under 0.5 eV. That earlier state could still be the lower in a larger supercell or a hybrid.", "To scale any error here, 0.1 eV is 3.3% of this crystal's gap in HSE06. The tests and other runs of ours that the methods' notes cite mostly used earlier builds of the programs."], "on r²SCAN": ["Aligned by the mean electrostatic potential, HSE06's valence-band top lies 0.42 eV below r²SCAN's, and its conduction-band bottom 0.22 eV above r²SCAN's, whose gap is 2.40 eV with the supercell's settings. Unless it is said below, a deep level stays put while those edges move, so its depth changes by that edge's shift.", "With r²SCAN, VASP also relaxed the states that are stable or nearly so in a larger supercell, of 96 atoms whose images lie 13.4 Å apart, and corrected them likewise. That changed their energies by −0.01 eV at +3, −0.02 eV at +2, −0.10 eV at +1, +0.02 eV at 0 and −0.08 eV at −1. The results include those changes, while the structures and the relaxation that follows a capture are the first cell's. Any other charge takes the change of the nearest one that was repeated. Counting from the valence-band top, the first cell alone gave (+3/+1) at 1.80 eV; (+1/−1) at 2.83 eV.", "The level (+3/+1) takes more than one electron at once (negative U), and there the charge +2 lies 0.22 eV higher. The level (+1/−1) takes more than one electron at once (negative U), and there the charge 0 lies 0.16 eV higher by a hydrogen-like estimate.", "At a charge of +3, it has 3 S at 2.27 to 2.33 Å and 1 Se at 2.37 Å, and one Zn atom has moved 2.8 Å away from it. At a charge of +1, it has 3 S at 2.34 to 2.41 Å, 1 Zn at 2.44 Å and 1 Se at 2.59 Å, and one Zn atom has moved 2.9 Å away from it. At a charge of −1, it has 1 S at 2.20 Å and 2 Zn at 2.32 Å, and one S atom has moved 1.9 Å away from it.", "These energies put the crystal 8 meV per atom above its competing phases of other formulas, which is within the functional's error, so it is taken as level with them, which narrows the chemical potentials' range or fixes them. From its element at 0 K, whatever else that would form, it costs 0.28 eV less.", "At a charge of +1 the defect can capture a hole from the valence-band top, which frees 1.54 eV. The atoms then rearrange, by 34.0 amu^½ Å in mass-weighted distance, and give 0.89 eV to phonons, so the emission peaks at 0.65 eV. Of that relaxation, 0.17 eV is the correction for the cell's size, mostly for the ions' polarisation beyond it. The motion and its forces are only those within the cell. An atom moves by 1.5 Å or more, even to the nearest copy of the final structure. Any error in HSE06's gap passes into these energies. So this capture's relaxation may include a step from one well to another, which one pair of parabolas doesn't describe, and no phonon energy, Huang–Rhys factor, barrier or width is given. This capture is at the level (+2/+1), 1.54 eV above the valence-band top and 1.49 eV below the conduction-band bottom. That isn't among the levels above, since the state at a charge of +2 misses being stable by 0.22 eV where it comes nearest. In that state, with one unpaired electron and 43% of the atoms' spin on one Zn, it has 3 S at 2.32 Å, 1 Se at 2.43 Å and 1 Zn at 2.66 Å, and one Zn atom has moved 2.8 Å away from it. In our tests of an earlier version of this method in GaN, emission peaks were 0.15 to 0.9 eV too low, or 4 to 26% of its gap.", "With the Fermi level at the valence-band top, the formation energy is 14.44 eV at a charge of −3. By these runs that charge is never stable, and in a larger cell the defect may not keep it.", "With the Fermi level less than 0.71 eV above the valence-band top its energy is below zero, so it would form until it had pushed the Fermi level back.", "The size correction reaches 2.2 eV in the first supercell, so the energy at a charge of +3 is less sure. HSE06 often makes so wide a gap too narrow, by a few tenths of an eV or, in the widest, by over 2 eV, so levels may lie further from one edge or both than is given, and one just inside the true gap may be missed. The edges' error also passes into the formation energies of charged states, and of those with a shallow or localised carrier.", "The chemical potentials rest on energies at 0 K in r²SCAN, by our DFT code, of the elements, the host and any competing phases, each relaxed within its symmetry and searched for lower magnetic states in small cells. Those phases were picked from lists of known and predicted crystals by earlier calculations and learned potentials' estimates, so one may have been missed. Unmeasured cells that seem to be only the host with a little of the guest weren't counted."], "on HSE06": ["Our DFT code then relaxed the perfect cell and eleven of the defect's structures in HSE06, on the same lattice. The perfect cell's atoms hardly moved. The valence-band top and the gap of 3.03 eV are HSE06's by our DFT code for the crystal's own cell, whose atoms were relaxed likewise, but on a k-mesh and with its symmetry kept. That hardly changed the gap.", "At each structure's end our DFT code searched for a lower electronic state, with the net spin free. The atoms were held in that search, so it can miss a state that is lower only once they have moved. For the states that count it found none more than 0.03 eV lower.", "Last, this hybrid relaxed the defect straight from each supplied structure. At +3, +1 and −1 that gave the state that counts, whose gain on relaxing is from there.", "With r²SCAN, VASP also relaxed the states that are stable or nearly so in a larger supercell, of 96 atoms whose images lie 13.4 Å apart, and corrected them likewise. That changed their energies by −0.01 eV at +3, −0.02 eV at +2, −0.10 eV at +1, +0.02 eV at 0 and −0.08 eV at −1. HSE06 wasn't run in that cell, and its energies at those charges are given the same changes. Any other charge takes the change of the nearest one that was repeated.", "As the Fermi level rises through the gap, the defect's charge goes from +3 to +1, then −1. (+3/+1) lies 1.88 eV above the valence-band top and 1.16 eV below the conduction-band bottom. It takes more than one electron at once (negative U), and there the charge +2 lies 0.22 eV higher. (+1/−1) lies 2.87 eV above the valence-band top and 0.16 eV below the conduction-band bottom. It takes more than one electron at once (negative U), and there the charge 0 lies 0.13 eV higher by a hydrogen-like estimate.", "Counting from the valence-band top, the study from r²SCAN's energies, in the same gap, has (+3/+1) at 1.76 eV; (+1/−1) at 2.84 eV.", "At a charge of +3, it has 3 S at 2.25 to 2.32 Å and 1 Se at 2.36 Å, and one Zn atom has moved 2.8 Å away from it. At a charge of +1, it has 3 S at 2.33 to 2.40 Å, 1 Zn at 2.45 Å and 1 Se at 2.56 Å, and one Zn atom has moved 2.9 Å away from it. At a charge of −1, it has 1 S at 2.21 Å and 2 Zn at 2.35 Å, and one S atom has moved 1.9 Å away from it.", "The defect's own relaxation in HSE06 gained 0.00 eV at +3, 0.01 eV at +2, 0.01 eV at +1, 0.01 eV at 0, 0.01 eV at −1, 0.02 eV at −2 and 0.03 eV at −3.", "The following capture's numbers are only for information, and aren't settled, since one of its two states isn't counted as stable. At a charge of +1 the defect can capture a hole from the valence-band top, which frees 1.65 eV. The atoms then rearrange, by 33.9 amu^½ Å in mass-weighted distance, and give 0.95 eV to phonons, so the emission peaks at 0.70 eV. Of that relaxation, 0.18 eV is the correction for the cell's size, mostly for the ions' polarisation beyond it. The motion and its forces are only those within the cell. An atom moves by 1.5 Å or more, even to the nearest copy of the final structure. Any error in HSE06's gap passes into these energies. So this capture's relaxation may include a step from one well to another, which one pair of parabolas doesn't describe, and no phonon energy, Huang–Rhys factor, barrier or width is given. This capture is at the level (+2/+1), 1.65 eV above the valence-band top and 1.38 eV below the conduction-band bottom. That isn't among the levels above, since the state at a charge of +2 misses being stable by 0.22 eV where it comes nearest. In that state, with one unpaired electron and 33% of the atoms' spin on one Zn, it has 3 S at 2.32 Å, 1 Se at 2.42 Å and 1 Zn at 2.68 Å, and one Zn atom has moved 2.8 Å away from it.", "HSE06 often makes so wide a gap too narrow, by a few tenths of an eV or, in the widest, by over 2 eV, so levels may lie further from one edge or both than is given, and one just inside the true gap may be missed."], "on DD-RSH-CAM": ["Our DFT code then relaxed the perfect cell and eleven of the defect's structures in DD-RSH-CAM, on the same lattice. The perfect cell's atoms hardly moved. The valence-band top and the gap of 3.71 eV are DD-RSH-CAM's by our DFT code for the crystal's own cell, whose atoms were relaxed likewise, but on a k-mesh and with its symmetry kept. That widened the gap by 0.01 eV. DD-RSH-CAM's share of exact exchange falls from 100% at short range to 18% at long range, which is the inverse of the crystal's electronic permittivity, and is half way between at 0.4 Å.", "At each structure's end our DFT code searched for a lower electronic state, with the net spin free. The atoms were held in that search, so it can miss a state that is lower only once they have moved. For the states that count it found none more than 0.03 eV lower.", "Last, this hybrid relaxed the defect straight from each supplied structure. At +3, +1 and −1 that gave the state that counts, whose gain on relaxing is from there.", "With r²SCAN, VASP also relaxed the states that are stable or nearly so in a larger supercell, of 96 atoms whose images lie 13.4 Å apart, and corrected them likewise. That changed their energies by −0.01 eV at +3, −0.02 eV at +2, −0.10 eV at +1, +0.02 eV at 0 and −0.08 eV at −1. DD-RSH-CAM wasn't run in that cell, and its energies at those charges are given the same changes. Any other charge takes the change of the nearest one that was repeated.", "As the Fermi level rises through the gap, the defect's charge goes from +3 to +1, then −1. (+3/+1) lies 2.39 eV above the valence-band top and 1.32 eV below the conduction-band bottom. It takes more than one electron at once (negative U), and there the charge +2 lies 0.16 eV higher. (+1/−1) lies 3.31 eV above the valence-band top and 0.39 eV below the conduction-band bottom. It takes more than one electron at once (negative U), and there the charge 0 lies 0.31 eV higher.", "Counting from the valence-band top, the study from r²SCAN's energies, in HSE06's gap of 3.0 eV, has (+3/+1) at 1.76 eV; (+1/−1) at 2.84 eV. That puts (+3/+1) 1.28 eV and (+1/−1) 0.19 eV below HSE06's conduction-band bottom.", "At a charge of +3, it has 3 S at 2.23 to 2.30 Å and 1 Se at 2.33 Å, and one Zn atom has moved 2.8 Å away from it. At a charge of +1, it has 3 S at 2.32 to 2.39 Å, 1 Zn at 2.45 Å and 1 Se at 2.55 Å, and one Zn atom has moved 2.9 Å away from it. At a charge of −1, it has 1 S at 2.19 Å and 2 Zn at 2.37 Å, and one S atom has moved 1.9 Å away from it.", "The defect's own relaxation in DD-RSH-CAM gained 0.01 eV at +3, 0.04 eV at +2, 0.05 eV at +1, 0.03 eV at 0, 0.03 eV at −1, 0.07 eV at −2 and 0.11 eV at −3.", "The following capture's numbers are only for information, and aren't settled, since one of its two states isn't counted as stable. At a charge of +1 the defect can capture a hole from the valence-band top, which frees 2.22 eV. The atoms then rearrange, by 33.9 amu^½ Å in mass-weighted distance, and give 1.06 eV to phonons, so the emission peaks at 1.17 eV. Of that relaxation, 0.19 eV is the correction for the cell's size, mostly for the ions' polarisation beyond it. The motion and its forces are only those within the cell. An atom moves by 1.5 Å or more, even to the nearest copy of the final structure. Any error in DD-RSH-CAM's gap passes into these energies. So this capture's relaxation may include a step from one well to another, which one pair of parabolas doesn't describe, and no phonon energy, Huang–Rhys factor, barrier or width is given. This capture is at the level (+2/+1), 2.22 eV above the valence-band top and 1.48 eV below the conduction-band bottom. That isn't among the levels above, since the state at a charge of +2 misses being stable by 0.16 eV where it comes nearest. In that state, with one unpaired electron and 33% of the atoms' spin on one Zn, it has 3 S at 2.30 Å, 1 Se at 2.41 Å and 1 Zn at 2.66 Å, and one Zn atom has moved 2.8 Å away from it."]}, "run_times": ["HSE06 single point, with a search for lower states, in our DFT code (48 atoms): 111 s on 8 vCPUs (AMD EPYC).", "HSE06 relaxation, with a search for lower states, in our DFT code, 9 runs (48 to 49 atoms): 55 to 561 s each on 8 vCPUs (AMD EPYC, Intel Xeon).", "HSE06 band edges of the host in our DFT code (8 atoms): 5 s on 16 vCPUs (AMD EPYC).", "HSE06 relaxation of the host's own cell in our DFT code (8 atoms): 12 s on 8 vCPUs (AMD EPYC).", "HSE06 band edges of the host in our DFT code (8 atoms): 9 s on 8 vCPUs (AMD EPYC).", "DD-RSH-CAM single point, with a search for lower states, in our DFT code (48 atoms): 128 s on 8 vCPUs (AMD EPYC).", "DD-RSH-CAM relaxation, with a search for lower states, in our DFT code, 9 runs (48 to 49 atoms): 63 to 916 s each on 8 vCPUs (AMD EPYC, Intel Xeon).", "DD-RSH-CAM band edges of the host in our DFT code (8 atoms): 8 s on 16 vCPUs (AMD EPYC).", "DD-RSH-CAM relaxation of the host's own cell in our DFT code (8 atoms): 11 s on 8 vCPUs (AMD EPYC).", "DD-RSH-CAM band edges of the host in our DFT code (8 atoms): 12 s on 8 vCPUs (AMD EPYC).", "HSE06 relaxation, with a search for lower states, in our DFT code, 4 runs (49 atoms): 14 to 17 s each on one H100.", "HSE06 single point, with a search for lower states, in our DFT code (49 atoms): 18 s on one H100.", "DD-RSH-CAM relaxation, with a search for lower states, in our DFT code, 4 runs (49 atoms): 20 to 25 s each on one H100.", "DD-RSH-CAM single point, with a search for lower states, in our DFT code (49 atoms): 18 s on one H100.", "HSE06 single point of a reference in our DFT code (1 atoms): 11 s on 8 vCPUs (AMD EPYC).", "r²SCAN single point, with a search for lower states, in our DFT code, 4 runs (48 to 49 atoms): 29 to 65 s each on 8 vCPUs (AMD EPYC, AMD EPYC 9755).", "r²SCAN single point of a reference in our DFT code (1 atoms): 3 s on 8 vCPUs (AMD EPYC).", "G₀W₀ of the host in our DFT code (8 atoms): 8 s on 16 vCPUs (AMD EPYC).", "G₀W₀ of a doped supercell in our DFT code, 3 runs (49 atoms): 147 to 259 s each on 16 vCPUs (AMD EPYC 9755, Intel Xeon 6975P-C)."]}